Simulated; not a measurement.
{"formula": "CaY2SnO6", "space_group": "R3", "property": "Raman spectrum", "method": {"name": "harmonic modes at Γ, from force constants, Born charges and Raman tensors by perturbation theory in r²SCAN, with Placzek's formula for a powder's areas at 532 nm and 300 K, off resonance", "program": "The DFT code, with our own scripts for the modes, their symmetries and their areas", "known_error": "In our tests on 40 insulators, half of 110 measured Raman lines were met within 1.4%, and nine in ten within 7%; the line of largest area was the one that is measured strongest in 8 of 10 crystals (whose spectra we took from memory), and no efficiency was set against a measured one."}, "notes": ["Strongest means of largest area. Widths aren't calculated, and a narrow line may stand taller.", "Only a few kinds of bond are examined in naming a mode's motion, so it may also stretch others.", "Stability away from Γ wasn't calculated.", "The values leave out spin–orbit coupling.", "The remaining notes are on the crystal's structure and ground state.", "The gap in r²SCAN is typically 20 to 30% too narrow, by our tests."], "values": {"lines_allowed_by_symmetry": 18, "strongest_line_cm-1": 602, "strongest_line_percent_of_area": 24, "strongest_line_efficiency_1e-9_per_cm_per_sr": 60, "total_efficiency_1e-9_per_cm_per_sr": 250, "lines": [{"frequency_cm-1": 151, "symmetry": "A", "area_percent_of_strongest": 13, "kinetic_energy_and_motion": "Y 64%, Sn 23%"}, {"frequency_cm-1": 186, "symmetry": "E", "area_percent_of_strongest": 2, "kinetic_energy_and_motion": "Y 75%, Sn 18%"}, {"frequency_cm-1": 209, "symmetry": "A", "area_percent_of_strongest": 18, "kinetic_energy_and_motion": "Y 60%, Ca 20%"}, {"frequency_cm-1": 217, "symmetry": "E", "area_percent_of_strongest": 20, "kinetic_energy_and_motion": "Y 56%, Sn 24%"}, {"frequency_cm-1": 247, "symmetry": "A", "area_percent_of_strongest": 2, "kinetic_energy_and_motion": "Ca 46%, O 36%, Y 18%"}, {"frequency_cm-1": 252, "symmetry": "E", "area_percent_of_strongest": 36, "kinetic_energy_and_motion": "O 69%, Ca 23%"}, {"frequency_cm-1": 273, "symmetry": "E", "area_percent_of_strongest": 30, "kinetic_energy_and_motion": "Ca 48%, O 42%"}, {"frequency_cm-1": 307, "symmetry": "A", "area_percent_of_strongest": 3, "kinetic_energy_and_motion": "O 45%, Sn 31%"}, {"frequency_cm-1": 311, "symmetry": "E", "area_percent_of_strongest": 6, "kinetic_energy_and_motion": "O 77%, Sn 15%"}, {"frequency_cm-1": 340, "symmetry": "A", "area_percent_of_strongest": 14, "kinetic_energy_and_motion": "O 96%"}, {"frequency_cm-1": 377, "symmetry": "E", "area_percent_of_strongest": 28, "kinetic_energy_and_motion": "O 91%; stretches Y–O"}, {"frequency_cm-1": 386, "symmetry": "A", "area_percent_of_strongest": 19, "kinetic_energy_and_motion": "O 96%; stretches Y–O"}, {"frequency_cm-1": 424, "symmetry": "E", "area_percent_of_strongest": 22, "kinetic_energy_and_motion": "O 91%; stretches Sn–O"}, {"frequency_cm-1": 466, "symmetry": "E", "area_percent_of_strongest": 34, "kinetic_energy_and_motion": "O 97%; stretches Y–O"}, {"frequency_cm-1": 480, "symmetry": "A", "area_percent_of_strongest": 10, "kinetic_energy_and_motion": "O 95%; stretches Sn–O"}, {"frequency_cm-1": 532, "symmetry": "E", "area_percent_of_strongest": 46, "kinetic_energy_and_motion": "O 97%; stretches Sn–O and Y–O"}, {"frequency_cm-1": 584, "symmetry": "A", "area_percent_of_strongest": 18, "kinetic_energy_and_motion": "O 100%; stretches Y–O"}, {"frequency_cm-1": 602, "symmetry": "A", "area_percent_of_strongest": 100, "kinetic_energy_and_motion": "O 100%; stretches Sn–O"}], "optical_modes_by_where_symmetry_allows_them": {"Raman and infrared": "9A + 9E"}, "mean_electronic_permittivity": 3.76}, "structure": {"cell": {"a": 5.678, "c": 14.918}, "sites": [["Ca", "3a", 0, 0, 0], ["Y", "3a", 0, 0, 0.2184], ["Y", "3a", 0, 0, 0.7219], ["Sn", "3a", 0, 0, 0.5111], ["O", "9b", 0.0051, 0.3704, 0.7792], ["O", "9b", 0.0553, 0.6689, 0.2723]], "relaxed_in": "r²SCAN", "starting_structure": "a calculated one from the Alexandria database"}, "ground_state": {"method": "r²SCAN", "program": "dft", "energy_above_hull_meV_per_atom": 58, "magnetic_order": "none"}, "notes_on_the_results": {"notes": ["In the vibration at 602 cm⁻¹, with the largest move of an atom taken as 0.1 Å, the first-order changes of length include +0.07 to +0.10 Å for Sn–O (2.07 to 2.12 Å long, and changing most at 2.07), −0.07 to +0.03 Å for Y–O (2.21 to 2.38 Å long, and changing most at 2.26) and −0.07 Å for Ca–O (2.26 to 2.45 Å long).", "For the three strongest lines, the sites with at least 15% of the kinetic energy are: O1 (61%) and O2 (39%) in the A line at 602 cm⁻¹; O1 (59%) and O2 (38%) in the E line at 532 cm⁻¹; O1 (40%), O2 (28%) and Ca (23%) in the E line at 252 cm⁻¹. An element's sites are numbered in the structure's order.", "Polar modes are given at their transverse frequencies, with only the Raman area that is scattered within about 15 cm⁻¹ of those. Their longitudinal and oblique waves scatter at other frequencies, up to 642 cm⁻¹, and are left out of the lines, the total and the shares."]}, "run_times": {"this_property": ["r²SCAN DFPT Γ-point phonons, permittivity and Born charges with their ground state (10 atoms, 4×4×4 k-mesh, further k-points of its own for the field's response): 22 s on 16 vCPUs (Intel Xeon).", "r²SCAN DFPT Raman tensors and χ⁽²⁾ with their ground state (10 atoms, 3×3×3 k-mesh, 4×4×4 k-mesh for the density and further k-points of its own for the field's response): 25 s on 16 vCPUs (Intel Xeon).", "Together these used 13 vCPU-minutes."]}}